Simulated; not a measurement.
{"formula": "Ba2SnS3F2", "space_group": "Pnma", "property": "Mössbauer parameters", "of": {"nucleus": "119Sn"}, "method": {"name": "r²SCAN", "program": "dft", "known_error": "In our tests its isomer shifts missed 27 measured ones by 0.12 mm/s on average, and its splittings were typically a quarter off, and too large for tin(II)."}, "notes": ["The parameters are for atoms at rest. Velocities are for the γ ray of 23.87 keV. The splitting has the sign of eQVzz, for the excited level's tabulated quadrupole moment Q of −132 mb (Stone, IAEA, INDC(NDS)-0833, 2021).", "The isomer shift is against CaSnO₃ or SnO₂, from the density at the nucleus by a straight line that is fitted to the measured shifts of 27 sites. How well it ranks similar crystals hasn't been tested.", "Spin–orbit coupling is left out, which can move the gradients at and beside Sn. In our tests it moved some heavy elements' by next to nothing, and Bi's in Bi₂Se₃ by over half.", "The remaining notes are on the crystal's structure and ground state.", "The gap in r²SCAN is typically 20 to 30% too narrow, by our tests."], "structure": {"cell": {"a": 6.255, "b": 19.333, "c": 6.361}, "sites": [["Ba", "8d", 0.247, 0.076, -0.0025], ["Sn", "4c", 0.3431, 0.25, 0.5838], ["S", "4c", 0.2368, 0.25, 0.9584], ["S", "8d", 0.2568, 0.6373, -0.0159], ["F", "8d", 0.0009, 0.4993, 0.2528]], "relaxed_in": "r²SCAN", "starting_structure": "a measured one from the Crystallography Open Database"}, "values": {"sites": {"Sn": {"isomer_shift_mm_per_s": 1.34, "quadrupole_splitting_mm_per_s": 1.43, "Vzz_1e21_V_per_m2": -17.2, "asymmetry": 0.14, "Vzz_axis": "along b"}}}, "ground_state": {"method": "r²SCAN", "program": "dft", "energy_above_hull_meV_per_atom": 0, "magnetic_order": "none"}, "notes_on_the_results": {"notes": ["By Löwdin's projections, Sn's valence shell holds 1.16 s and 1.96 p electrons, of which the p orbital along the axis of Vzz holds 0.70 electrons, and the two across it 0.63 each on average. These counts move charge from anions to cations, so they compare only between sites with like neighbours, and to about 0.03 electron. In our tests an imbalance of under 0.2 electron followed the gradient poorly. In a few test crystals an s electron was worth about +3.6 mm/s of shift, and a p electron −0.4."]}, "run_times": {"this_property": ["r²SCAN single point with electric field gradients (32 atoms, 50 k-points): 16 s on 16 vCPUs (AMD EPYC).", "r²SCAN single point (32 atoms, 50 k-points): 21 s on 16 vCPUs (AMD EPYC).", "Together these used 9.9 vCPU-minutes."]}}